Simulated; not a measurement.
{"formula": "NbVO4", "space_group": "C2", "property": "magnetocrystalline anisotropy and orbital moments", "method": {"name": "r²SCAN with spin–orbit coupling, by second variation with a local stand-in for r²SCAN's exchange–correlation kernel in the spins' response", "program": "dft", "known_error": "On insulators with first-row d³ or high-spin d⁵ ions in our tests, it missed the measured anisotropy by up to 0.35 meV per magnetic atom."}, "notes": ["The finest k-mesh has 4,608 points, with 53 empty bands and a smearing of 0.1 eV.", "The remaining notes are on the crystal's structure and ground state.", "In our tests on oxides, the gap in r²SCAN with a U missed measured ones by 0.5 eV on average, and was about as often too wide as too narrow.", "r²SCAN+U can choose the wrong magnetic order, or give one to a crystal that really has none."], "caution": "Some of these results are doubtful; see the notes after them.", "structure": {"cell": {"a": 5.52, "b": 5.501, "c": 5.537, "beta": 119.15}, "sites": [["Nb", "2a", 0, 0, 0], ["V", "2b", 0, 0.2732, 0.5], ["O", "4c", 0.201, 0.0113, 0.4116], ["O", "4c", 0.2107, 0.2679, 0.9296]], "relaxed_in": "r²SCAN+U (U = 1 eV on V)", "starting_structure": "a calculated one from the Materials Project"}, "values": {"anisotropy_constant_MJ_per_m3": null}, "ground_state": {"method": "r²SCAN+U", "program": "dft", "energy_above_hull_meV_per_atom": 62, "magnetic_order": "ferromagnetic"}, "notes_on_the_results": {"notes": ["None of the figures below is given as a value, since r²SCAN loses the gap that the crystal has in its ground state.", "Spin–orbit coupling is added to the collinear state by second variation. In r²SCAN the spin moments within atomic spheres are Nb 0.05, V 1.51 μB. This calculation leaves out the U, so its moments and gap differ from the ground state's. The net spin moment gives μ₀M = 0.32 T.", "The easiest direction comes out as b. Spins along [1 0 −0.47] cost 0.0023 meV per magnetic atom more, and along [0.78 0 1], the hardest, 0.0438. The barrier between the first two is K = 0.0050 MJ/m³, to within about 0.0156 from the k-points and their smearing.", "Orbital moments within atomic spheres, in second variation, with the spins along b and then along [1 0 −0.47], and positive where parallel to the atom's spin: Nb −0.003 and −0.002; V −0.034 and −0.034 μB.", "The remaining notes are on the crystal's structure and ground state.", "The crystal lies 62 meV per atom above another structure of this formula, one from OQMD in space group C2/m."]}, "run_times": {"this_property": ["r²SCAN single point with force-theorem magnetic anisotropy (6 atoms, 245 k-points, spin-polarised): 51 s on 4 vCPUs (AMD EPYC).", "r²SCAN single point with force-theorem magnetic anisotropy, 2 runs (6 atoms, 576 k-points, spin-polarised): 40 s and 2.0 min (4,608-point k-mesh for the non-self-consistent bands) on 16 vCPUs (AMD EPYC).", "pymatgen, Ewald sums of magnetic dipoles: 1 s on 4 vCPUs (Intel Xeon).", "Together these used 47 vCPU-minutes."]}}